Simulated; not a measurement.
{"formula": "Bi", "space_group": "R-3m", "property": "dilute substitutional solute", "of": {"solute": "Nb"}, "method": {"name": "r²SCAN+rVV10 supercell, relaxed in a fixed cell and corrected for its strain", "program": "dft", "known_error": "In pure non-magnetic metals, plain r²SCAN missed 22 measured heats of solution by 0.13 eV on average and up to 0.5, 32 changes of volume by 0.6 Å³ and up to 3.8, with transition metals' the worst, and 18 bindings with a vacancy by 0.07 eV and up to 0.2, and all three heats at saturation were 0.3 to 0.7 eV too high."}, "notes": ["One atom of Nb took the place of one of Bi in a supercell of 50 atoms that repeats every 12.0 Å, and the atoms were relaxed in the fixed cell.", "No site between the atoms was calculated. Each relaxation kept its starting symmetry, so a lower form with less would have been missed. Zero-point motion and the entropy of vibrations are left out.", "The values leave out spin–orbit coupling."], "structure": {"cell": {"a": 4.52, "c": 12.042}, "sites": [["Bi", "6c", 0, 0, 0.2336]], "relaxed_in": "r²SCAN+rVV10", "starting_structure": "a measured one from the Crystallography Open Database"}, "values": {"replaces": "Bi", "heat_of_solution_from_its_element_eV": 2.42, "heat_of_solution_at_saturation_eV": 2.54, "change_of_volume_Å3_per_solute_atom": -20.2, "solute_moment_μB": 0.9}, "ground_state": {"method": "r²SCAN+rVV10", "program": "dft", "energy_above_hull_meV_per_atom": 0, "magnetic_order": "none"}, "notes_on_the_results": {"notes": ["Its heat of solution is 2.42 eV, counted from bcc Nb (space group Im-3m). At saturation the heat is 2.54 eV, with a chemical potential, counted from the element at 0 K, of −0.12 eV for Nb, in equilibrium with solid Nb₃Bi₂ from our own calculations. That heat depends on how stable solid Nb₃Bi₂ really is, for which only a predicted structure was used. The higher that is, the less dissolves.", "Relaxing moves the nearest atoms: 6 Bi by 0.02 to 0.74 Å inwards. By the cell's stress and the host's bulk modulus, each atom of Nb would shrink the crystal by 20.2 Å³, or 57% of a mean atom's volume. For the fixed cell's strain, 0.02 eV has been taken off its energy there. The Nb has a moment of 0.93 μB. A real solute's may fluctuate or be screened, which this calculation can't show, and its size and heat depend on it. The cell has a net moment of 1.53 μB, along the solute's."]}, "run_times": {"this_property": ["Choice of a supercell: 4 s on 16 vCPUs (AMD EPYC).", "r²SCAN+rVV10 single point, 3 runs (2 atoms, 3,125 k-points): 7 to 12 s each on 4 vCPUs (AMD EPYC), summing to 29 s.", "r²SCAN+rVV10 single point, 2 runs (50 atoms, spin-polarised): 95 s (3×3×3 k-mesh) and 6.9 min (5×5×5 k-mesh) on 16 vCPUs (AMD EPYC).", "r²SCAN+rVV10 relaxation in a fixed cell, 3 runs (50 atoms, 3×3×3 k-mesh): from 92 s (5 steps) to 4.8 min (spin-polarised, 6 steps) on 16 vCPUs (AMD EPYC), summing to 9.3 min.", "Together these used 4.8 vCPU-hours.", "Its runs, timed or not, include those on the perfect crystal, but not any shared ones behind its elements' energies and its competing phases."]}}